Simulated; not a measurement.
{"property": "how strain changes a hop's barrier", "host": "fcc Rh", "formula": "Rh", "defect": "an interstitial H", "symbol": "H_i", "method": "Plane-wave PAW DFT, in a supercell of 108 sites with 4×4×4 k-points, Methfessel–Paxton smearing of 0.2 eV and the defect's own symmetry, at 0 K and without vibrations, dispersion or spin–orbit coupling. The starts are the lowest form and the highest saddle of the lowest path for long-range travel that a search with elastic bands had found in r²SCAN, without strain and with an older build. PBEsol relaxed the atoms to 0.005 eV/Å without strain, and to 0.01 at each strain of the series. The saddle, to twice those forces, came from a minimum-mode search on 2×2×2 k-points that tested its curvature and order once but not its ends, and was mostly followed by relaxations across that mode and our own Newton steps along it. r²SCAN and RPBE each moved the atoms again, without strain. Each method has its own lattice and elastic constants, and its cutoff's middle is 510 eV in PBEsol, 570 eV in r²SCAN and 510 eV in RPBE. Each relaxed cell was searched for lower electronic states of that symmetry. A strained one starts from the unstrained structure and magnetic order, so another form may come lower under strain. Dipoles come from the stress less the perfect supercell's, averaged over the defect's own symmetry.", "known_error": "This kind missed its check against measurements. The main methods missed five measured migration volumes, all small and four of them in metals, by 93% of their mean size on average, and one in its sign. PBEsol came within 15% on average of ten activation volumes of diffusion in Cu, Ag, Au and Al, but those are mostly the vacancy's formation. Five interstitials' anisotropies at rest in bcc metals came within 4% on average, though four were measured only as one range. No compound or saddle's anisotropy was checked. The k-mesh suits the barrier and the migration volume, in which its error mostly cancels, but is coarse for each state's own relaxation volume and dipole. ", "definitions": "Strain and stress are positive in tension. The conventional cell's a lies along x and its b in the plane of x and y, and tensors are listed as xx, yy, zz, yz, xz and xy. The elastic dipole is minus the formation energy's slope in the strain, with the atoms' chemical potentials fixed. The relaxation volume is that energy's slope in the pressure, where 1 Å³ is 6.24 meV/GPa. It's the crystal's change of volume at a fixed number of sites. An atom's listed neighbours are only its nearest, and may leave out bonds that are over about a tenth longer. The barrier is the saddle's energy over the lowest form's, which needn't lie beside it, and leaves out the defect's formation. The migration dipole is the saddle's less the mean over the lowest form's orientations, and a positive migration volume means that pressure raises the barrier. Under biaxial strain the crystal is a film on the named plane with a free face, and under uniaxial stress a bar along the named direction with free sides, both by linear elasticity. Slopes are for the printed orientation under each equivalent plane or direction. The series takes at each sign the one that lowers the energy most, as if the defect could turn, and does so for the form and the saddle separately, so it gives the easiest copy of this hop, which needn't be enough for long-range travel. The barrier's slopes hold only while a strain splits the lowest form's orientations by less than kT.", "notes": [], "host_crystal": {"space_group": "Fm-3m", "a_b_c_Å": {"PBEsol": [3.78, 3.78, 3.78], "r²SCAN": [3.8, 3.8, 3.8], "RPBE": [3.853, 3.853, 3.853]}, "volume_per_atom_Å3": {"PBEsol": 13.5, "r²SCAN": 13.72, "RPBE": 14.3}, "bulk_modulus_GPa": {"PBEsol": 296, "r²SCAN": 282, "RPBE": 239}, "elastic_constants_in_PBEsol_GPa": {"C11": 473, "C12": 208, "C44": 214}}, "lowest_form": {"structure_in_PBEsol": {"point_group_within_0.04_Å": "m-3m", "in_words": "One H lies between the sites, with 6 Rh at 1.93 Å.", "nearest_atoms_Å": ["H 0.00 0.00 0.00", "Rh -1.93 0.00 0.00", "Rh 0.00 1.93 0.00", "Rh 0.00 0.00 1.93", "Rh 0.00 0.00 -1.93", "Rh 0.00 -1.93 0.00", "Rh 1.93 0.00 0.00"]}, "Bader_charges_and_volumes_in_PBEsol": "H -0.05 e and 2.2 Å³", "elastic_dipole_eV": {"PBEsol": [4.5, 4.5, 4.5, 0.0, 0.0, 0.0], "r²SCAN": [4.3, 4.3, 4.3, 0.0, 0.0, 0.0], "RPBE": [3.8, 3.8, 3.8, 0.0, 0.0, 0.0]}, "relaxation_volume_Å3": {"PBEsol": 2.4, "r²SCAN": 2.5, "RPBE": 2.5}}, "saddle": {"structure_in_PBEsol": {"point_group_within_0.04_Å": "3m", "in_words": "One H lies between the sites, with 3 Rh at 1.67 Å.", "nearest_atoms_Å": ["H 0.00 0.00 0.00", "Rh 1.35 -0.69 0.69", "Rh -0.69 -0.69 -1.35", "Rh -0.69 1.35 0.69"]}, "Bader_charges_and_volumes_in_PBEsol": "H -0.10 e and 2.2 Å³", "elastic_dipole_eV": {"PBEsol": [6.8, 6.8, 6.8, 1.6, 1.6, -1.6], "r²SCAN": [6.6, 6.6, 6.6, 1.5, 1.5, -1.5], "RPBE": [5.9, 5.9, 5.9, 1.4, 1.4, -1.4]}, "relaxation_volume_Å3": {"PBEsol": 3.7, "r²SCAN": 3.7, "RPBE": 3.9}}, "hop": {"largest_moves_between_its_ends": "H by (0.9, 0.9, -0.9) Å", "barrier_eV": {"PBEsol": 0.48, "r²SCAN": 0.37, "RPBE": 0.37}, "migration_dipole_eV": {"PBEsol": [2.2, 2.2, 2.2, 1.6, 1.6, -1.6], "r²SCAN": [2.3, 2.3, 2.3, 1.5, 1.5, -1.5], "RPBE": [2.1, 2.1, 2.1, 1.4, 1.4, -1.4]}, "migration_volume_Å3": {"PBEsol": 1.2, "r²SCAN": 1.3, "RPBE": 1.4}, "slopes_of_the_barrier": {"meV_per_%_of_biaxial_strain": {"(1 1 1), (1 -1 -1), (1 -1 1)": {"PBEsol": -16, "r²SCAN": -18, "RPBE": -17}, "(1 1 -1)": {"PBEsol": -83, "r²SCAN": -78, "RPBE": -72}}, "meV_per_%_of_strain_under_uniaxial_stress": {"[1 0 0], [0 1 0], [0 0 1]": {"PBEsol": -9, "r²SCAN": -9, "RPBE": -8}}}, "classical_rates_with_an_assumed_prefactor_of_1e13_per_s": {"at_400_°C": {"log10_of_hops_per_s": {"PBEsol": 9.4, "r²SCAN": 10.2, "RPBE": 10.2}, "factor_at_1_GPa_of_pressure": {"PBEsol": 0.88, "r²SCAN": 0.87, "RPBE": 0.86}, "range_of_the_methods_in_decades": 0.8}}}, "agreement_of_the_methods": "Each of the defect's volumes and slopes has 3 methods. Of the 6 that aren't close to zero, they agree on every sign, and their range is a median 9% of the largest size.", "series_in_PBEsol": {"hydrostatic_pressure": {"volume_change_%": [-1.5, 0.0, 1.5], "pressure_GPa": [4.63, 0.0, -4.26], "lowest_form": {"mean_distance_from_H_to_its_6_nearest_Rh_Å": [1.919, 1.928, 1.938]}, "saddle": {"mean_distance_from_H_to_its_3_nearest_Rh_Å": [1.659, 1.668, 1.677]}, "barrier_eV": [0.518, 0.484, 0.451]}, "biaxial_strain_on_(1 1 1)_unless_another_is_named": {"strain_%": [-2.0, -1.0, 0.0, 1.0, 2.0], "stress_GPa": [-14.8, -6.95, 0.0, 6.14, 11.53], "volume_change_per_unit_strain": 1.47, "lowest_form": {"mean_distance_from_H_to_its_6_nearest_Rh_Å": [1.91, 1.919, 1.928, 1.938, 1.948]}, "saddle": {"plane": ["(1 1 1)", "(1 1 1)", null, "(1 1 -1)", "(1 1 -1)"], "mean_distance_from_H_to_its_3_nearest_Rh_Å": [1.659, 1.662, 1.668, 1.686, 1.704]}, "barrier_eV": [0.505, 0.497, 0.484, 0.405, 0.333]}, "uniaxial_stress_along_[1 0 0]_unless_another_is_named": {"strain_%": [-1.0, 0.0, 1.0], "stress_GPa": [-3.49, 0.0, 3.42], "volume_change_per_unit_strain": 0.39, "lowest_form": {"mean_distance_from_H_to_its_6_nearest_Rh_Å": [1.926, 1.928, 1.931]}, "saddle": {"mean_distance_from_H_to_its_3_nearest_Rh_Å": [1.666, 1.668, 1.67]}, "barrier_eV": [0.492, 0.484, 0.475]}}, "run_times": ["PBEsol relaxation and search for lower states of the perfect supercell, in the DFT code (108 atoms): 81 s on 32 vCPUs (AMD EPYC).", "PBEsol relaxation and search for lower states, in the DFT code (109 atoms): 318 s on 32 vCPUs (AMD EPYC).", "PBEsol relaxations and searches for lower states under strain of the perfect supercell, in the DFT code, 4 runs (108 atoms): 159 to 737 s each on 32 vCPUs (AMD EPYC).", "PBEsol relaxations and searches for lower states under strain, in the DFT code, 3 runs (109 atoms): 513 to 815 s each on 32 vCPUs (AMD EPYC).", "PBEsol saddle search, in the DFT code (109 atoms): 345 s on 32 vCPUs (AMD EPYC).", "PBEsol saddle search and search for lower states, in the DFT code (109 atoms): 284 s on 32 vCPUs (AMD EPYC).", "PBEsol saddle searches and searches for lower states under strain, in the DFT code, 3 runs (109 atoms): 550 to 1,270 s each on 32 vCPUs (AMD EPYC).", "r²SCAN relaxation and search for lower states of the perfect supercell, in the DFT code (108 atoms): 160 s on 32 vCPUs (AMD EPYC).", "r²SCAN relaxation and search for lower states, in the DFT code (109 atoms): 557 s on 32 vCPUs (AMD EPYC).", "r²SCAN saddle search and search for lower states, in the DFT code (109 atoms): 535 s on 32 vCPUs (AMD EPYC).", "RPBE relaxation and search for lower states of the perfect supercell, in the DFT code (108 atoms): 79 s on 32 vCPUs (AMD EPYC).", "RPBE relaxation and search for lower states, in the DFT code (109 atoms): 319 s on 32 vCPUs (AMD EPYC).", "RPBE saddle search and search for lower states, in the DFT code (109 atoms): 523 s on 32 vCPUs (AMD EPYC)."]}